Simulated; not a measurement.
{"formula": "Mo3Cr3Ge2", "space_group": "Pmm2", "property": "orbital make-up of the electronic states", "method": {"name": "r²SCAN, with Löwdin's projections of the states", "program": "our DFT code", "known_error": "In our tests on 61 crystals, our DFT code and VASP agreed within 0.05 eV on a centre and 1 point on a share nine times in ten, but another choice of orbitals often changes a share by 10 to 60% of itself, and typically moves a centre by 0.1 eV, or by 0.3 for an early metal's d and 0.7 for a metal's p."}, "notes": ["Our DFT code projects the states on free atoms' orbitals, made orthogonal by Löwdin's method, and our own script averages over energy, so counts and shares are approximate.", "A shell's centre is the mean energy of the middle 80% of its filled states, over all its element's atoms, and its marks are the means around their 10% and 90% points. Its count includes its share of the bonds, so a formally empty shell has one too.", "Energies are from the Fermi level, and states are counted down to −17 eV. A shell may have gaps between its marks, so its centre is a mean and needn't be a level. Weight in a distant band can pull a mark far out, and the centre too.", "Densities of states are of both spins, and are converged to about 5%, except beside narrow peaks and in dips. Those at the Fermi level are averaged over about 0.1 eV, so beside a steep edge they take in its tail.", "The rest of the states lies in shells that aren't named, such as most elements' outer s, or in no orbital, as between the atoms. Most metals' empty p shells aren't projected on, so their neighbours' counts and shares take in part of that weight.", "The remaining notes are on the crystal's structure and ground state.", "r²SCAN puts the magnetic metals Cr, Fe and Co too low in energy beside many of their compounds, so one that has been made can seem unstable, most of all where that element is among its competing phases.", "r²SCAN can give a metal moments that are too large, or that the real one lacks, and can choose the wrong order."], "caution": "The crystal's structure or ground state is in some doubt; see the notes after the results.", "values": {"filled_shells": {"Mo 4d": {"electrons_per_atom": 5.4, "centre_eV": -2.89, "lower_mark_eV": -5.5, "upper_mark_eV": -0.8}, "Cr 3d": {"electrons_per_atom": 5.1, "centre_eV": -2.32, "lower_mark_eV": -4.4, "upper_mark_eV": -0.7}, "Ge 4s": {"electrons_per_atom": 1.2, "centre_eV": -10.17, "lower_mark_eV": -10.9, "upper_mark_eV": -6.6}, "Ge 4p": {"electrons_per_atom": 3.0, "centre_eV": -4.29, "lower_mark_eV": -6.0, "upper_mark_eV": -1.6}}, "states_at_the_fermi_level_per_eV_per_atom": 0.58, "mean_states_per_eV_per_atom_in_ranges_from_the_fermi_level": {"−1.5 to 0 eV": 0.75, "−0.3 to 0 eV": 0.55, "0 to 0.3 eV": 0.61, "0 to 1.5 eV": 0.76}, "shares_at_the_fermi_level_percent": {"Cr 3d": 48, "Mo 4d": 40, "Ge 4p": 6, "Ge 4s": 1, "the rest": 6}, "states_at_the_fermi_level_per_eV_per_atom_of_its_element": {"Mo 4d": 0.62, "Cr 3d": 0.74, "Ge 4s": 0.019, "Ge 4p": 0.13}}, "structure": {"cell": {"a": 4.759, "b": 4.916, "c": 4.811}, "sites": [["Mo", "1a", 0, 0, 0], ["Mo", "2h", 0.5, 0.2514, 0.2447], ["Cr", "1a", 0, 0, 0.5056], ["Cr", "2f", 0.248, 0.5, 0.7485], ["Ge", "1b", 0, 0.5, 0.2526], ["Ge", "1c", 0.5, 0, 0.7388]], "relaxed_in": "r²SCAN", "starting_structure": "a calculated one from the Open Quantum Materials Database"}, "ground_state": {"method": "r²SCAN", "program": "our DFT code", "energy_above_hull_meV_per_atom": 75, "magnetic_order": "ferrimagnetic", "kind_of_order_is_decided_in_this_method": false}, "notes_on_the_results": {"notes": ["Within 1.5 eV of the Fermi level the density of states, per eV and atom and averaged over about 0.1 eV, is highest (1.20) at −1.40 eV. It stays above half of that from −2.12 to −0.73 eV, which reaches beyond those 1.5 eV. Within 1.5 eV of the Fermi level it is lowest (0.53) at −0.60 eV.", "The remaining notes are on the crystal's structure and ground state.", "The magnetic order is undecided, since most of the net moment is that of Cr spins, alone or in chains or layers, on which the other spins' couplings largely cancel, and no order was obtained that differs only in that these alternate.", "In its magnetic order, a distortion shifts atoms by up to 0.02 Å, which is averaged out in the structure that is given."]}, "run_times": {"this_property": ["Our DFT code, r²SCAN single point with density of states (8 atoms, 448 k-points, 14×14×14 k-mesh for the density of states, spin-polarised): 2.6 min on 16 vCPUs (AMD EPYC)."]}}